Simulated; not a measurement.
{"formula": "SrGdCuTeS2", "space_group": "Cmcm", "property": "altermagnetism and spin splitting", "method": {"name": "r²SCAN+rVV10", "program": "dft", "known_error": "Its classing of a given order agreed with a second analysis for all 137 antiferromagnets in our tests, so it is as sure as the calculated order and structure."}, "notes": ["In the calculated order, spins are opposed in all of the Gd–Gd pairs at 4.04 Å and in none at 5.51 Å. The real crystal's pattern can be another.", "The values leave out spin–orbit coupling.", "The remaining notes are on the crystal's structure and ground state.", "Without spin–orbit coupling, a narrow gap in r²SCAN+rVV10 of a compound of Sb, Te, Hg or Tl can be too wide as well as too narrow.", "r²SCAN+rVV10 can choose the wrong magnetic order, or give one to a crystal that really has none."], "caution": "Some of these results are doubtful; see the notes after them.", "structure": {"cell": {"a": 4.037, "b": 13.887, "c": 11.028}, "sites": [["Sr", "4c", 0, 0.214, 0.25], ["Gd", "4a", 0, 0, 0], ["Cu", "4c", 0, 0.5207, 0.25], ["Te", "4c", 0, 0.9009, 0.25], ["S", "8f", 0, 0.379, 0.582]], "relaxed_in": "r²SCAN+rVV10", "starting_structure": "a calculated one from the Open Quantum Materials Database"}, "values": {"is_altermagnet": false, "largest_spin_moment_within_a_sphere_μB": 6.97, "best_other_order_less_best_altermagnet_meV_per_magnetic_atom": -0.3}, "ground_state": {"method": "r²SCAN+rVV10", "program": "dft", "energy_above_hull_meV_per_atom": 59, "magnetic_order": "antiferromagnetic"}, "notes_on_the_results": {"notes": ["It isn't an altermagnet, since a translation takes one spin's atoms to the other's, which makes the two spins' bands the same at every k-point. Of the orders that were searched, the best altermagnet lies within 0.5 meV per Gd of it, which is too close to rank. That compares the best order of each sort on the structure and k-points of the search's rougher runs, and so leaves out what each gains by relaxing."]}}